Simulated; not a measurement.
{"formula": "TiNbCu2Sn4", "space_group": "P4mm", "property": "Mössbauer parameters", "of": {"nucleus": "119Sn"}, "method": {"name": "r²SCAN", "program": "dft", "known_error": "In our tests its isomer shifts missed 27 measured ones by 0.12 mm/s on average, and its splittings were typically a quarter off, and too large for tin(II)."}, "notes": ["The parameters are for atoms at rest. Velocities are for the γ ray of 23.87 keV. The splitting has the sign of eQVzz, for the excited level's tabulated quadrupole moment Q of −132 mb (Stone, IAEA, INDC(NDS)-0833, 2021). A site's number counts its element's sites in the structure's order.", "The isomer shift is against CaSnO₃ or SnO₂, from the density at the nucleus by a straight line that is fitted to the measured shifts of 27 sites. How well it ranks similar crystals hasn't been tested.", "Spin–orbit coupling is left out, which can move the gradients at and beside Sn. In our tests it moved some heavy elements' by next to nothing, and Bi's in Bi₂Se₃ by over half.", "The remaining notes are on the crystal's structure and ground state.", "r²SCAN puts grey tin, the reference for Sn, about 0.1 eV per atom too far below white tin, the metal (against the real difference in Mehl et al., arXiv:2010.07168). So a metal's formation energy can be about 0.1 eV too high for each Sn atom, as our fit to measured intermetallics also finds, with a wide scatter. That changes its energy above the hull only where elemental Sn is a competing phase."], "values": {"sites": {"Sn1": {"isomer_shift_mm_per_s": 1.67, "quadrupole_splitting_mm_per_s": -0.91, "Vzz_1e21_V_per_m2": 10.9, "asymmetry": 0, "Vzz_axis": "along c"}, "Sn2": {"isomer_shift_mm_per_s": 1.81, "quadrupole_splitting_mm_per_s": -1.21, "Vzz_1e21_V_per_m2": 14.7, "asymmetry": 0, "Vzz_axis": "along c"}, "Sn3": {"isomer_shift_mm_per_s": 1.84, "quadrupole_splitting_mm_per_s": 0.91, "Vzz_1e21_V_per_m2": -11.0, "asymmetry": 0.01, "Vzz_axis": "along c"}}, "mean_isomer_shift_mm_per_s": 1.79}, "structure": {"cell": {"a": 4.047, "c": 9.112}, "sites": [["Ti", "1a", 0, 0, 0], ["Nb", "1b", 0.5, 0.5, 0.4827], ["Cu", "2c", 0.5, 0, 0.7455], ["Sn", "1a", 0, 0, 0.5655], ["Sn", "1b", 0.5, 0.5, 0.9247], ["Sn", "2c", 0.5, 0, 0.2409]], "relaxed_in": "r²SCAN", "starting_structure": "a calculated one from the Open Quantum Materials Database"}, "ground_state": {"method": "r²SCAN", "program": "dft", "energy_above_hull_meV_per_atom": 71, "magnetic_order": "none"}, "notes_on_the_results": {"notes": ["By Löwdin's projections, Sn1's valence shell holds 1.38 s and 3.07 p electrons, of which the p orbital along the axis of Vzz holds 0.97 electrons, and the two across it 1.05 each on average; Sn2's valence shell holds 1.49 s and 3.19 p electrons, of which the p orbital along the axis of Vzz holds 0.95 electrons, and the two across it 1.12 each on average; Sn3's valence shell holds 1.32 s and 2.74 p electrons, of which the p orbital along the axis of Vzz holds 1.05 electrons, and the two across it 0.85 each on average. These counts move charge from anions to cations, so they compare only between sites with like neighbours, and to about 0.03 electron. In our tests such counts followed large changes of a gradient, but not always those of about 10%. In a few test crystals an s electron was worth about +3.6 mm/s of shift, and a p electron −0.4."]}, "run_times": {"this_property": ["r²SCAN single point with electric field gradients (8 atoms, 2,700 k-points): 25 s on 16 vCPUs (AMD EPYC).", "r²SCAN single point with electric field gradients (8 atoms, 1,210 k-points): 41 s on 4 vCPUs (AMD EPYC).", "r²SCAN single point (8 atoms, 576 k-points): 32 s on 4 vCPUs (AMD EPYC).", "Together these used 12 vCPU-minutes."]}}